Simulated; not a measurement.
{"formula": "Cu2SbTe2", "space_group": "P6_3/mmc", "property": "band gap", "method": {"name": "HSE06, without phonons or spin–orbit coupling, but for the values that name the coupling", "program": "dft", "known_error": "In our tests HSE06 closed several narrow gaps, of up to 0.3 eV, and an optical one of 0.75 eV. A zero can also be false where the real crystal has a lower symmetry."}, "notes": ["The calculation keeps the crystal's symmetry, so it could miss a gap that needs orbitals or charges to order, or atoms to pair."], "values": {"band_gap_eV": 0.0, "band_gap_with_spin_orbit_eV": 0.0}, "structure": {"cell": {"a": 4.099, "c": 15.524}, "sites": [["Cu", "4e", 0, 0, 0.1631], ["Sb", "2c", "1/3", "2/3", 0.25], ["Te", "4f", "1/3", "2/3", 0.5891]], "relaxed_in": "r²SCAN+rVV10", "starting_structure": "a calculated one from the Alexandria database"}, "ground_state": {"method": "r²SCAN+rVV10", "program": "dft", "energy_above_hull_meV_per_atom": 34, "band_gap_eV": 0.0, "band_gap_with_spin_orbit_eV": 0.0, "magnetic_order": "none"}, "notes_on_the_results": {"notes": ["When HSE06 is made self-consistent with spin–orbit coupling, there is still no gap."]}, "run_times": {"this_property": ["HSE06 single point with band energies (10 atoms, 98 k-points, bands at 4 k-points): 55 s on 16 vCPUs (AMD EPYC).", "HSE06 single point (10 atoms, 98 k-points): 27 s on 16 vCPUs (AMD EPYC).", "r²SCAN+SOC single point with band energies (10 atoms, 192 k-points, with a search for the band edges over many further k-points): 20 s on 16 vCPUs (AMD EPYC).", "HSE06+SOC single point with band energies (10 atoms, 98 k-points, bands at 3 k-points): 3.6 min on 32 vCPUs (AMD EPYC).", "r²SCAN single point, 2 runs (10 atoms): 8 s (72 k-points) and 20 s (576 k-points) on 4 vCPUs (AMD EPYC).", "r²SCAN single point with band energies (10 atoms, 300 k-points, bands at 108 k-points): 11 s on 16 vCPUs (AMD EPYC).", "Together these used 2.5 vCPU-hours."]}}